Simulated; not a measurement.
{"formula": "Bi2Si3O9", "space_group": "P6_3/m", "property": "point defect", "of": {"defect": "Al on Si's site"}, "method": {"name": "r²SCAN supercell at one k-point, searched from several starting structures in PBEsol, corrected for its size, and set against HSE06's band edges", "program": "VASP 6.6.1, with our DFT code for the band edges and the permittivity, and pydefect 0.10.1 for the correction", "known_error": "Twenty-four acceptors' levels were 0.26 eV from measured ones on average, and mostly too deep, and localised holes were up to 0.8 eV too deep; formation energies were 0.5 eV off for Schottky and Frenkel pairs, nearly all in halides, and a like calculation of neutral oxygen vacancies was 0.8 eV off."}, "notes": ["Charges from +1 to −1 were calculated, in a supercell of 84 atoms whose images lie 9.5 Å apart. There, at one mean-value k-point, away from Γ, VASP relaxed nine defect structures with PBEsol, and then, with r²SCAN, the best at each charge that the defect held. A relaxation stops, often at its first step in the second functional, once it is predicted to gain under 4 meV more in the first or 8 meV in the second, and that gain is counted. One that runs out of steps may have up to 50 meV left. The size correction (after Kumagai and Oba) uses a static permittivity of 7.3 to 11.1 by axis.", "Only the nearest neighbours are listed, so longer bonds may be left out. In such a compound of Bi, HSE06's gap may be too wide as well as too narrow, and the levels' depths err with it. The edges' error also passes into the formation energies of charged states, and of those with a shallow or localised carrier.", "The remaining notes are on the crystal's structure and ground state.", "With spin–orbit coupling a gap in r²SCAN is usually too narrow, so it needn't be nearer the real one than the gap without."], "caution": "Some of these results are doubtful; see the notes after them.", "values": {"host_band_gap_eV": 5.09, "stable_charges": [0, -1], "further_charges_may_be_stable": true, "transition_levels": [{"charges": "0/-1", "above_valence_band_eV": 1.01, "below_conduction_band_eV": 4.08, "kind": "hole localised at the defect"}], "formation_energy_with_fermi_level_at_valence_band_top_eV": {"+1": 2.46, "0": 1.72, "-1": 2.73}, "formation_energy_with_fermi_level_in_mid_gap_eV": 0.19, "growth_for_these_energies": {"favours_the_defect": "most", "chemical_potentials_from_elements_at_0_K_eV": {"Al": -6.64, "Si": -6.86}, "in_equilibrium_with": ["O₂ gas at 1000 K and 1 bar", "solid SiO₂ from the Materials Project", "solid Al₂SiO₅ from the Materials Project"]}, "unpaired_electrons": {"0": 1, "-1": 0}, "capture_of_a_carrier": {"charge_before": 0, "captures": "electron", "zero_phonon_line_eV": 4.08, "relaxation_energy_eV": 1.35, "mean_phonon_energy_meV": 52, "huang_rhys_factor": 26.1, "classical_barrier_to_nonradiative_capture_eV": 1.38, "emission_peak_if_radiative_eV": 2.73, "emission_width_at_300_K_eV": 0.71}}, "structure": {"cell": {"a": 6.844, "c": 9.51}, "sites": [["Bi", "4f", "1/3", "2/3", 0.0252], ["Si", "6h", 0.2793, 0.0653, 0.25], ["O", "6h", 0.0565, 0.8102, 0.25], ["O", "12i", 0.0787, 0.6632, 0.6086]], "relaxed_in": "r²SCAN", "starting_structure": "a calculated one from the Materials Project"}, "ground_state": {"method": "r²SCAN", "program": "our DFT code", "energy_above_hull_meV_per_atom": 3, "magnetic_order": "none"}, "notes_on_the_results": {"notes": ["Aligned by the mean electrostatic potential, HSE06's valence-band top lies 0.60 eV below r²SCAN's, and its conduction-band bottom 0.23 eV above r²SCAN's, whose gap is 4.26 eV with the supercell's settings. These values leave out spin–orbit coupling, which narrows the ground state's gap by 0.31 eV. Unless it is said below, a deep level stays put while those edges move, so its depth changes by that edge's shift.", "At the level (0/−1) the hole is localised on a single O (one with 1 Al and 2 Bi neighbours). Its energy is taken from the orbital that it empties, in the distorted cell with that orbital filled, since r²SCAN would spread it out, and moves with the valence-band top from r²SCAN to HSE06. It isn't known whether the defect can turn positive, since no starting structure put a second hole into the first one's distortion.", "At a charge of −1, it has 4 O at 1.74 Å, where Si had 4 O at 1.61 to 1.65 Å. At a charge of 0 the defect has the localised hole. 82% of its orbital is on one O. The O's bond to Al, of 1.74 Å, lengthens by 0.05 Å, and its 2 bonds to Bi, of 2.10 to 2.49 Å, lengthen by between 0.17 and 0.33 Å.", "At a charge of +1 it or the atoms near it can rearrange, but the best such structure that was found misses being stable by 0.74 eV where it comes nearest: it has 4 O at 1.68 to 1.76 Å, where Si had 4 O at 1.61 to 1.65 Å, and 2 O atoms have moved 0.7 to 0.8 Å off their sites, and two O have formed a bond of 1.57 Å.", "These energies put the crystal 3 meV per atom above its competing phases of other formulas, which is within the functional's error, so it is taken as level with them, which narrows the chemical potentials' range or fixes them.", "At a charge of 0 the defect can capture an electron from the conduction-band bottom, which frees 4.08 eV. The atoms then move, by 4.8 amu^½ Å in mass-weighted distance, and give 1.35 eV to phonons, so the emission peaks at 2.73 eV. Of that relaxation, 0.37 eV is the correction for the cell's size, mostly for the ions' polarisation beyond it. The motion and its forces are only those within the cell. By the forces that set off that motion, the phonons' mean energy is 52 meV, and so the Huang–Rhys factor is 26. That makes the band 0.62 eV wide at half its height in the cold, and 0.71 eV at 300 K. The two states' parabolas cross 1.4 eV up, which is the classical barrier to capture without light. Any error in HSE06's gap passes into these energies. Stiff modes rule the phonons' mean energy, so the Huang–Rhys factor is a lower bound. The electron is taken from its band's edge, though by this method it first traps itself in this crystal, by 0.46 eV, which would lower the zero-phonon line by as much. In our tests in GaN, this method's emission peaks were 0.15 to 0.9 eV too low.", "By this method a hole also traps itself in the perfect crystal, by 0.31 eV, so no more than the rest of its depth binds it to the defect.", "O₂ is taken as no richer than at 1000 K and 1 bar, and all else is at 0 K. With the Fermi level less than 2.36 eV below the conduction-band bottom its energy is below zero, so it would form until it had pushed the Fermi level back.", "The remaining notes are on the crystal's structure and ground state.", "Without spin–orbit coupling, a wide gap in r²SCAN of an oxide of Bi is typically within about 10% of the measured edge of absorption."]}, "run_times": {"this_property": ["Our DFT code, r²SCAN single point (28 atoms, 48 k-points): 11 s on 4 vCPUs (AMD EPYC).", "Our DFT code, r²SCAN single point (28 atoms, 144 k-points): 8 s on 16 vCPUs (AMD EPYC).", "Our DFT code, HSE06 single point (28 atoms, 18 k-points): 41 s on 16 vCPUs (AMD EPYC).", "Our DFT code, r²SCAN single point with band energies (28 atoms, 75 k-points, bands at 4 k-points): 20 s on 4 vCPUs (AMD EPYC).", "Our DFT code, r²SCAN DFPT Γ-point phonons, permittivity and Born charges with their ground state (28 atoms, 48 k-points, further k-points of its own for the field's response): 85 s on 16 vCPUs (Intel Xeon).", "pydefect, finite-size charge corrections, 13 runs: 2 to 3 s each on 4 vCPUs (Intel Xeon), summing to 28 s.", "Its runs, timed or not, include those on the perfect crystal, and any on an element, but not those behind its hull of competing phases."]}}